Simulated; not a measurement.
{"fragment": "Ni(PF3)3", "formula": "NiP3F9", "face": "NiSi(010)", "about": "Part of a network of reactions for the thermal atomic layer deposition of NiSi on itself. The slab was cut from the crystal at rev-vdW-DF2's lattice (a = 5.156, b = 3.364, c = 5.600 Å), and is 6.7 Å thick, with its lowest 40% of atoms held and Ni and Si outermost. In rev-vdW-DF2 its surface energy is 16% above that of the lowest face that was tried, (111), at chemical potentials midway between those of the film's equilibria with its two neighbouring solids. In rev-vdW-DF2's tests of this slab with Cl, CO and an adatom, a finer k-mesh than the energies' moved an energy of adsorption by up to 0.01 eV (0.9%), a wider cell (where the site was the same) by 0.05 eV (3.9%), and more held layers by 0.03 eV (2.3%), where the percentages are of those energies' mean size. Large adsorbates in the wide cell also shift the top atoms sideways, by up to 0.5 Å, which those tests don't cover. ", "method": "Plane-wave PAW DFT. rev-vdW-DF2 made the structures and vibrations, from starts that learned potentials proposed, and r²SCAN+rVV10, optB88-vdW and RPBE are single points on those structures. optB88-vdW is close kin to rev-vdW-DF2, so their agreement shows little, and RPBE has no dispersion, so it binds large fragments too weakly. A star marks what is adsorbed. Each fragment is alone in its cell on a clean face, where a film that grows is crowded and rough. Energies are electronic, with no zero-point energy unless they say so. The slab is Ni60Si60, with its lowest 48 atoms held, in a cell of 1.73 nm² by 25 Å, with a dipole correction. Its k-mesh is 2×2 shifted for structures and 3×3 shifted for energies, which are extrapolated from a Gaussian smearing of 0.2 eV. Each energy had a search for lower electronic states. rev-vdW-DF2's also tested for a magnet, and the other methods have spin only where it found one. Free molecules and solids were relaxed in rev-vdW-DF2 too, in cells and meshes of their own, and each method has one cutoff for them and the slab. Atoms count as bonded within 1.22 times the sum of their covalent radii plus 0.1 Å, and hollows of different stacking aren't told apart. Wavenumbers are with the slab held still, so by the reduced mass the stretch of a bond to one of its atoms is too low, by up to about half where that atom is much the lighter.", "search": "The learned potential PET-MAD relaxed 112 starts, which were made by docking it at random sites. It then tried 96 changes to the lowest. Another learned potential relaxed 144 more starts. DFT relaxed 4 of the proposed structures.", "known_errors": ["Against 9 binding energies of H, O and small molecules on Ru, Rh and Ir, derived from measurements, the mean absolute error was 0.33 eV (29% of the mean size) in rev-vdW-DF2, 0.49 (43%) in r²SCAN+rVV10, 0.33 (29%) in optB88-vdW and 0.29 (25%) in RPBE. In rev-vdW-DF2, all of them were too strong. RPBE's error is mostly that of NH₃ and two alkanes, which it binds too weakly or not at all. In rev-vdW-DF2, 7 differences between them of over 0.2 eV (0.61 on average) were 25% off, and 100% had the right sign. So rev-vdW-DF2 missed our pass mark (0.2 eV and 25%, with differences under 50% off and 85% right in sign). Trends between faces are barely tested. No measured case had a halogen, a precursor or a large ligand, or was on Mo or a compound.", "In all 26 whole reactions that were checked against tabulated enthalpies (of metal halides, carbonyls and RuO₄), all four methods put the way from the gaseous precursor to the film too far uphill, by a mean 1.6 to 1.9 eV a molecule (47% to 57% of the mean size). Their spread doesn't show this error, and how it's shared among the steps is unknown.", "A random 75 early fragments were searched again, about three times as hard and from another seed. In rev-vdW-DF2 that found a state over 0.1 eV lower (3% of a mean formation energy) in 6 of them, by at most 0.8 eV. The larger ones among them had had about 50 to 65 starts on PET-MAD, where later ones have 112."], "first_starts_that_became_something_else_on_PET-MAD": {"Ni(PF2)2(PF3)* + 2 F*": 21, "Ni(PF2)(PF3)2* + F*": 14, "Ni(PF3)2* + PF3*": 6, "Ni(PF2)3* + 3 F*": 6, "others": 35}, "formation_energy_eV": {"reaction": "Ni(solid) + 9 HF(g) + 3 PH3(g) → Ni(PF3)3* + 9 H2(g)", "rev-vdW-DF2": -7.06, "r²SCAN+rVV10": -7.83, "optB88-vdW": -7.47, "signs": "agree"}, "in_rev-vdW-DF2": {"bonded": "Ni to 2 Ni and 1 Si", "bonds_to_the_slab_Å": {"Ni1–Si(s)": [2.3], "Ni1–Ni(s)": [2.62, 2.69]}, "own_bonds_Å": {"Ni1–P3": 2.12, "F2–P3": 1.58, "P3–F4": 1.58, "P3–F5": 1.59, "Ni1–P7": 2.11, "F6–P7": 1.59, "P7–F8": 1.59, "P7–F9": 1.58, "Ni1–P11": 2.08, "F10–P11": 1.58, "P11–F12": 1.58, "P11–F13": 1.58}, "bader_charge_e": -0.29, "bader_charges_e": {"Ni1": -0.1, "F2": -0.81, "P3": 2.33, "F4": -0.81, "F5": -0.79, "F6": -0.79, "P7": 2.32, "F8": -0.81, "F9": -0.8, "F10": -0.78, "P11": 2.37, "F12": -0.81, "F13": -0.81}, "work_function_eV": {"clean": 5.02, "with_it": 5.09}, "d_band_centre_of_the_bonded_atoms_when_clean_eV": -1.77, "largest_move_of_a_slab_atom_Å": 0.5, "wavenumbers_cm-1": "16 29 34 43 51 53 60 66 67 75 82 115 155 163 172 196 198 203 287 293 305 319 330 344 352 364 369 478 482 489 778 783 789 798 809 819 821 827 847", "poses_and_their_eV_above_it_on_the_structures_mesh": [["Ni to 2 Ni and 1 Si", 0.0], ["Ni to 2 Ni and 1 Si", 0.03], ["Ni to 1 Ni and 2 Si; P to 1 Si; P to 1 Ni", 0.13]], "structure_Å": "Ni1 0.00 0.00 2.11; F2 0.26 3.09 3.11; P3 -0.60 1.76 3.12; F4 -2.05 2.38 3.02; F5 -0.60 1.56 4.69; F6 -1.00 -1.69 4.46; P7 -1.29 -1.46 2.91; F8 -1.20 -2.99 2.50; F9 -2.86 -1.32 3.07; F10 1.97 -0.37 4.53; P11 1.85 -0.42 2.96; F12 3.10 0.48 2.63; F13 2.52 -1.84 2.75; Si(s) 0.76 -0.56 0.01; Ni(s) -1.50 -0.76 0.11; Ni(s) -0.31 1.64 0.00"}, "doubts": ["Some of these results are doubtful; see the notes after them."], "notes_on_the_results": {"doubts": ["It moves distant atoms of the slab by up to 0.45 Å, so its energy may include a change of the face itself."]}, "run_times": ["a search for a fragment's poses with the learned potential PET-MAD (133 atoms): 1,801 s on 16 vCPUs (AMD EPYC).", "relaxations with a learned potential, and not DFT (133 atoms): 54 s on one shared H100.", "rev-vdW-DF2 relaxation of a slab, 5 runs (120 to 133 atoms): 128 to 578 s each on 16 vCPUs (AMD EPYC, Intel Xeon).", "rev-vdW-DF2 single point on a slab, with a search for lower electronic states, 3 runs (120 to 133 atoms): 95 to 928 s each on 16 vCPUs (Intel Xeon).", "r²SCAN+rVV10 single point on a slab, with a search for lower electronic states, 2 runs (120 to 133 atoms): 418 to 472 s each on 16 vCPUs (AMD EPYC, Intel Xeon).", "optB88-vdW single point on a slab, with a search for lower electronic states, 2 runs (120 to 133 atoms): 95 to 124 s each on 16 vCPUs (AMD EPYC).", "RPBE single point on a slab, with a search for lower electronic states, 2 runs (120 to 133 atoms): 115 to 119 s each on 16 vCPUs (Intel Xeon).", "rev-vdW-DF2 force constants of an adsorbate by finite differences in the DFT code, 3 runs (133 atoms): 757 to 1,245 s each on 16 vCPUs (AMD EPYC, Intel Xeon)."]}